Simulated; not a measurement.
{"formula": "SrLaRh4", "space_group": "F-43m", "property": "Bader charges", "method": {"name": "r²SCAN, with Bader's analysis of the density", "program": "our DFT code", "known_error": "In our tests on over 100 crystals, our DFT code's and VASP's mean charges of an element differed by 0.01 e in the median, and by about 0.3 e at most, in perchlorates, where our DFT code's match a calculation with all the electrons."}, "notes": ["A Bader charge is not an oxidation state: in a salt it's usually smaller, and in an alloy it also counts how the atoms share the space.", "Our own script averages the atoms' charges, and gives any maximum of the density on a bond between two like atoms of a non-metal or metalloid to those atoms.", "Electrons between the atoms, as in an electride, count as an atom's unless the density has a maximum there."], "structure": {"cell": {"a": 7.673}, "sites": [["Sr", "4a", 0, 0, 0], ["La", "4c", 0.25, 0.25, 0.25], ["Rh", "16e", 0.625, 0.625, 0.625]], "relaxed_in": "r²SCAN", "starting_structure": "a calculated one from the Alexandria database"}, "values": {"mean_charges_e": {"Sr": 1.26, "La": 1.42, "Rh": -0.67}, "mean_basin_volumes_Å3": {"Sr": 16.0, "La": 20.1, "Rh": 19.2}}, "ground_state": {"method": "r²SCAN", "program": "our DFT code", "energy_above_hull_meV_per_atom": 0, "magnetic_order": "none"}, "run_times": {"this_property": ["Our DFT code, r²SCAN single point with Bader charges (6 atoms, 9×9×9 k-mesh): 12 s on 4 vCPUs (AMD EPYC)."]}}